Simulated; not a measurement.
{"formula": "Hf4SiN2", "space_group": "Cmcm", "property": "plasma frequency and Fermi velocity", "method": {"name": "r²SCAN", "program": "The DFT code and BoltzTraP2 26.3.1", "known_error": "In our tests on 28 metals, its plasma frequencies missed the measured ones by 13% in the median and were mostly too high, most of all in the magnets Fe and FeSn, at 1.7 and 2.6 times the measured."}, "notes": ["BoltzTraP2 interpolated the bands from 1188 irreducible k-points. The sums over the Fermi surface are at 300 K, without spin–orbit coupling. The plasma frequency is Drude's, unscreened. All electrons are taken to have one mean free path λ, which isn't calculated. Correlations that make electrons heavier are left out."], "structure": {"cell": {"a": 3.369, "b": 10.813, "c": 11.276}, "sites": [["Hf", "4a", 0, 0, 0], ["Hf", "4c", 0, 0.423, 0.25], ["Hf", "8f", 0, 0.27, 0.6099], ["Si", "4c", 0, 0.105, 0.25], ["N", "8f", 0, 0.3649, 0.0622]], "relaxed_in": "r²SCAN", "starting_structure": "a calculated one from the Alexandria database"}, "values": {"plasma_frequency_eV": 2.86, "rms_fermi_velocity_1e5_m_per_s": 3.46, "resistivity_times_mean_free_path_1e-16_ohm_m2": 22.6, "lowest_plasma_frequency_eV": 2.06, "highest_plasma_frequency_eV": 3.57, "resistivity_times_mean_free_path_along_best_axis_1e-16_ohm_m2": 15.2, "resistivity_times_mean_free_path_along_worst_axis_1e-16_ohm_m2": 38.2}, "ground_state": {"method": "r²SCAN", "program": "dft", "energy_above_hull_meV_per_atom": 85, "magnetic_order": "none"}, "notes_on_the_results": {"notes": ["The plasma frequency is 3.57 eV along a, 2.73 along c and 2.06 along b, with a root mean square of 2.86. On their own k-mesh, these sums have 0.38 states per eV and atom at the Fermi level.", "The resistivity times λ is 15.2 × 10⁻¹⁶ Ω m² along a, 24.6 along c and 38.2 along b, with a harmonic mean of 22.6."]}, "run_times": {"this_property": ["r²SCAN single point with band energies, 7 runs (14 atoms, 240 k-points): from 14 s (bands at 90 k-points) to 60 s (bands at 1,188 k-points) on 16 vCPUs (AMD EPYC), summing to 3.8 min.", "BoltzTraP2, band interpolation and Boltzmann transport, 4 runs (14 atoms, 7 bands): from 3 s (90 irreducible k-points) to 9 s (1,188 irreducible k-points) on 4 vCPUs (Intel Xeon), summing to 20 s.", "Together these used 62 vCPU-minutes."]}}